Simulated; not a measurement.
{"formula": "La7NBr12", "space_group": "R-3", "property": "magnetic ground state among collinear orders", "method": {"name": "r²SCAN+rVV10", "program": "dft", "known_error": "On oxides and halides that come out as metals without a U in our tests, it told rightly whether a magnet has a net moment or is an antiferromagnet in 25 of 44, and gave moments to 32 of 38 that have no magnetic order. Its competing phases and elements may have used any of our builds. Put on one zero, their energies agreed within 0.13 meV per atom in nine of ten, but about one magnetic run in fifty ended in another state."}, "notes": ["The moments are spins alone, and a site's is that within a sphere whose radius is about 0.4 of its atom's shortest bond.", "A label such as La1 counts that element's sites, in the structure's order.", "Without a U, r²SCAN+rVV10 can turn an insulating oxide or halide with moments into a metal.", "r²SCAN+rVV10 can give a metal moments that are too large, or that the real one lacks, and can choose the wrong order."], "caution": "Some of these results are doubtful; see the notes after them.", "structure": {"cell": {"a": 14.811, "c": 10.043}, "sites": [["La", "3a", 0, 0, 0], ["La", "18f", 0.0429, 0.1575, 0.3468], ["N", "3b", 0, 0, 0.5], ["Br", "18f", 0.0202, 0.5869, 0.1651], ["Br", "18f", 0.0529, 0.1944, 0.8434]], "relaxed_in": "r²SCAN+rVV10", "starting_structure": "a calculated one from the Alexandria database"}, "values": {"magnetic_order": "ferromagnetic", "kind_of_order_is_decided_in_this_method": false, "net_moment_μB_per_formula_unit": 1.97, "magnetisation_T": 0.036, "site_moments_μB": {"La1": 0.05, "La2": 0.09, "N": -0.08}, "spin_polarisation_at_fermi_level_percent": -73, "list_of_orders": [{"order": "parallel spins", "energy_meV_per_magnetic_atom": 0}, {"order": "no moments", "energy_meV_per_magnetic_atom": 4.0}]}, "ground_state": {"method": "r²SCAN+rVV10", "program": "dft", "energy_above_hull_meV_per_atom": 69}, "notes_on_the_results": {"notes": ["By their coarse meshes of k-points, the list's energies can be several meV off.", "The polarisation is averaged over about 0.1 eV, and is negative since it favours the minority spin.", "The magnetic order is undecided, since a rougher run with opposed spins, which are slight within the atomic spheres, ended near or below parallel spins and wasn't followed up. The values are for the lowest of the other states. The pairs that N or Br bridges at over 140° are La–N–La at 5.19 Å (180°); and La–Br–La at 6.14 Å (174°).", "No state is clearly lower than this one, of those found from seven collinear starts. The list's distances and energies, per La, are from rougher runs with fewer k-points, on the structure relaxed from parallel spins. With the two compared states relaxed and with the full k-points, the best other state lies 6.5 meV per La higher. Most of the moment lies outside the spheres of the atoms that count as magnetic, so these energies aren't couplings between those atoms' spins. One rougher run, whose opposed spins are slight within the atomic spheres, ended 0.8 meV per La above parallel spins, and isn't counted among the other states. So parallel spins may lead by less or not at all.", "The majority spin has a gap of 0.58 eV, with the Fermi level within 0.05 eV of its lower edge."]}}